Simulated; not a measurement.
{"formula": "CoIrZnGe", "space_group": "F-43m", "property": "band gap", "method": {"name": "HSE06, without phonons or spin–orbit coupling", "program": "dft", "known_error": "In our tests HSE06 closed several narrow gaps, of up to 0.3 eV, and an optical one of 0.75 eV. A zero can also be false where the real crystal has a lower symmetry."}, "notes": ["The remaining notes are on the crystal's structure and ground state.", "r²SCAN puts the magnetic metals Cr, Fe and Co too low in energy beside many of their compounds, so one that has been made can seem unstable, most of all where that element is among its competing phases.", "r²SCAN can give a metal moments that are too large, or that the real one lacks, and can choose the wrong order."], "structure": {"cell": {"a": 5.92}, "sites": [["Co", "4a", 0, 0, 0], ["Ir", "4b", 0.5, 0.5, 0.5], ["Zn", "4c", 0.25, 0.25, 0.25], ["Ge", "4d", 0.75, 0.75, 0.75]], "relaxed_in": "r²SCAN", "starting_structure": "a calculated one from the Open Quantum Materials Database"}, "values": {"band_gap_eV": 0.0}, "ground_state": {"method": "r²SCAN", "program": "dft", "energy_above_hull_meV_per_atom": 96, "band_gap_eV": 0.0, "band_gap_with_spin_orbit_eV": 0.0, "magnetic_order": "antiferromagnetic"}, "run_times": {"this_property": ["HSE06 single point with band energies (8 atoms, 245 k-points, bands at 10 k-points, spin-polarised): 70 s on 16 vCPUs (AMD EPYC).", "HSE06 single point (8 atoms, 245 k-points, spin-polarised): 37 s on 16 vCPUs (AMD EPYC).", "Together these used 29 vCPU-minutes."]}}